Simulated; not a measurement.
{"formula": "TmRhSn", "space_group": "P-62m", "property": "Bader charges", "method": {"name": "r²SCAN, with Bader's analysis of the density", "program": "our DFT code", "known_error": "In our tests on ten compounds of lanthanides with 4f in the core, our DFT code's charge on the lanthanide was 0.03 to 0.08 e higher than VASP's, and no other element's differed by more."}, "notes": ["Sites are numbered by element in the order of the structure's list, and are given only where an element's atoms differ by 0.05 e or more.", "A Bader charge is not an oxidation state: in a salt it's usually smaller, and in an alloy it also counts how the atoms share the space.", "Our own script averages the atoms' charges, and gives any maximum of the density on a bond between two like atoms of a non-metal or metalloid to those atoms.", "Electrons between the atoms, as in an electride, count as an atom's unless the density has a maximum there.", "The values leave out spin–orbit coupling.", "The remaining notes are on the crystal's structure and ground state.", "Tm is calculated as trivalent, with its 4f electrons held in the core, so their moment and levels are left out. Its PAW file is pslibrary's, regenerated with an added f projector that was set by agreement with VASP.", "The ground state's values with spin–orbit coupling are our DFT code's without it, plus the changes that VASP finds in r²SCAN, since our DFT code can't add it with our PAW files that hold 4f electrons in the core."], "caution": "The crystal's structure or ground state is in some doubt; see the notes after the results.", "structure": {"cell": {"a": 7.55, "c": 3.685}, "sites": [["Tm", "3f", 0.4024, 0, 0], ["Rh", "1a", 0, 0, 0], ["Rh", "2d", "1/3", "2/3", 0.5], ["Sn", "3g", 0.7337, 0, 0.5]], "relaxed_in": "r²SCAN", "starting_structure": "a measured one from the Crystallography Open Database"}, "values": {"mean_charges_e": {"Tm": 1.59, "Rh": -1.39, "Sn": -0.2}, "charges_of_unlike_sites_e": {"Rh1": -1.18, "Rh2": -1.49}, "mean_basin_volumes_Å3": {"Tm": 15.1, "Rh": 22.9, "Sn": 22.6}}, "ground_state": {"method": "r²SCAN", "program": "our DFT code", "energy_above_hull_meV_per_atom": 0, "magnetic_order_without_4f_moments": "none"}, "notes_on_the_results": {"notes": ["The remaining notes are on the crystal's structure and ground state.", "Learned potentials relaxed some other structures of this formula and put them higher, and DFT didn't calculate them, so one may still be lower."]}, "run_times": {"this_property": ["Our DFT code, r²SCAN single point with Bader charges (9 atoms, 637 k-points): 41 s on 4 vCPUs (AMD EPYC)."]}}